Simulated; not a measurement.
{"formula": "CsLaCdTe3", "space_group": "Cmcm", "property": "phonon spectrum", "method": {"name": "harmonic phonons by finite displacements in r²SCAN+rVV10", "program": "The DFT code for the forces and phonopy 4.13 for the interpolation, with our own scripts for the force constants and sums", "known_error": "In our tests of r²SCAN on insulators without moments, the highest optical frequency at Γ, without any longitudinal shift, was typically 1.3% from the measured one (91 crystals) and the entropy at 298 K 1.2% (62), with nine in ten within about 6 and 4%, but one soft polar mode was 30% too low."}, "notes": ["The force constants are from frozen waves at 6 distinct wavevectors, on a superlattice that is at least 9 Å across.", "The LO–TO splitting is from Born charges and ε∞ found by perturbation theory with r²SCAN.", "The optical frequencies at Γ are without the shift of the longitudinal modes.", "On a superlattice under 10 Å across the displacements may be off by 5% or more, since it has few of the long waves on which they rest.", "The sums over the modes are given whether or not the crystal survives to each temperature, and leave out anharmonicity and thermal expansion.", "An instability between the calculated wavevectors could be missed, as could a weak one to a uniform strain.", "The Debye temperature is that of a Debye spectrum with the same mean frequency, and can lie far from the usual one, which rests on the sound waves.", "The dispersion's lines are in the reciprocal axes of the conventional cell, and run from Γ up to the wave that doubles the primitive cell. A point with * is interpolated, which is least sure for the lowest branches, and can make a real mode imaginary. At ζ = 0 the longitudinal modes have their shift for that direction. On a superlattice under 10 Å across, a low mode with * can be off by half or more, as one was in our test of HfVGe.", "Wavevectors q are in the reciprocal axes of the conventional cell. After ≡ comes the shortest equivalent one.", "The values leave out spin–orbit coupling.", "The remaining notes are on the crystal's structure and ground state.", "The gap in r²SCAN+rVV10 is typically 20 to 30% too narrow, by our tests.", "With spin–orbit coupling a gap in r²SCAN+rVV10 is usually too narrow, so it needn't be nearer the real one than the gap without."], "structure": {"cell": {"a": 4.661, "b": 16.607, "c": 12.196}, "sites": [["Cs", "4c", 0, 0.2535, 0.25], ["La", "4a", 0, 0, 0], ["Cd", "4c", 0, 0.5397, 0.25], ["Te", "4c", 0, 0.9351, 0.25], ["Te", "8f", 0, 0.3706, 0.5549]], "relaxed_in": "r²SCAN+rVV10", "starting_structure": "a measured one from the Crystallography Open Database"}, "values": {"has_imaginary_modes": false, "highest_frequency_cm-1": 167, "optical_frequencies_at_gamma_cm-1": [23, 37, 39, 40, 42, 53, 54, 54, 54, 57, 57, 64, 67, 68, 86, 88, 96, 96, 103, 105, 106, 115, 116, 116, 116, 116, 124, 130, 136, 139, 158, 159, 161], "highest_longitudinal_frequency_at_gamma_cm-1": 167, "frequencies_at_zone_boundary_cm-1": {"q = (1, 0, 0) ≡ (0, 1, 0)": [13, 19, 24, 31, 36, 40, 41, 42, 44, 45, 52, 55, 55, 61, 65, 66, 70, 86, 88, 96, 99, 104, 106, 106, 116, 116, 116, 117, 118, 123, 130, 136, 139, 154, 166, 166], "q = (0, 0, 1/2)": [13, 13, 23, 23, 34, 34, 48, 48, 50, 50, 55, 55, 57, 57, 64, 64, 78, 78, 87, 87, 100, 100, 106, 106, 115, 115, 116, 116, 124, 124, 144, 144, 149, 149, 165, 165], "q = (1, 0, 1/2) ≡ (0, 1, 1/2)": [21, 21, 32, 32, 36, 36, 45, 45, 48, 48, 50, 50, 57, 57, 63, 63, 81, 81, 87, 87, 100, 100, 106, 106, 116, 116, 116, 116, 124, 124, 137, 137, 148, 148, 166, 166], "q = (1/2, 1/2, 0)": [35, 35, 39, 42, 44, 44, 47, 53, 54, 56, 57, 58, 60, 71, 72, 76, 79, 85, 92, 92, 96, 108, 109, 112, 115, 118, 118, 121, 122, 123, 126, 131, 142, 149, 153, 165], "q = (1/2, 1/2, 1/2)": [37, 37, 39, 39, 46, 46, 50, 50, 56, 56, 59, 59, 68, 68, 75, 75, 79, 79, 88, 88, 102, 102, 110, 110, 116, 116, 120, 120, 122, 122, 137, 137, 139, 139, 161, 161]}, "dispersion_cm-1": {"(ζ, 0, 0)": {"ζ = 0": [0, 0, 0, 23, 37, 39, 40, 42, 53, 54, 54, 55, 57, 57, 63, 67, 68, 86, 88, 96, 96, 103, 105, 115, 115, 116, 116, 116, 124, 129, 136, 139, 151, 158, 159, 161], "ζ = 1/2*": [36, 37, 38, 41, 43, 44, 46, 50, 56, 57, 57, 59, 60, 69, 73, 76, 79, 85, 91, 93, 97, 108, 109, 112, 115, 118, 118, 121, 122, 123, 126, 131, 143, 149, 153, 165], "ζ = 1": [13, 19, 24, 31, 36, 40, 41, 42, 44, 45, 52, 55, 55, 61, 65, 66, 70, 86, 88, 96, 99, 104, 106, 106, 116, 116, 116, 117, 118, 123, 130, 136, 139, 154, 166, 166]}, "(0, ζ, 0)": {"ζ = 0": [0, 0, 0, 23, 37, 39, 40, 42, 53, 54, 54, 54, 57, 57, 63, 68, 76, 86, 88, 96, 96, 103, 105, 106, 115, 116, 116, 116, 116, 124, 129, 136, 142, 158, 161, 166], "ζ = 1/2*": [9, 16, 20, 22, 38, 38, 40, 41, 49, 50, 53, 55, 56, 60, 64, 69, 72, 86, 88, 96, 98, 103, 105, 106, 115, 116, 116, 117, 117, 124, 130, 136, 141, 155, 164, 166], "ζ = 1": [13, 19, 24, 31, 36, 40, 41, 42, 44, 45, 52, 55, 55, 61, 65, 66, 70, 86, 88, 96, 99, 104, 106, 106, 116, 116, 116, 117, 118, 123, 130, 136, 139, 154, 166, 166]}, "(0, 0, ζ)": {"ζ = 0": [0, 0, 0, 24, 37, 39, 40, 42, 53, 54, 54, 55, 57, 57, 63, 67, 70, 86, 88, 96, 96, 103, 105, 106, 115, 116, 116, 116, 124, 126, 136, 139, 153, 158, 159, 167], "ζ = 1/4*": [7, 12, 18, 23, 32, 40, 41, 46, 52, 53, 54, 55, 57, 57, 64, 66, 71, 86, 88, 89, 99, 102, 106, 106, 115, 116, 116, 116, 124, 125, 139, 142, 152, 153, 162, 167], "ζ = 1/2": [13, 13, 23, 23, 34, 34, 48, 48, 50, 50, 55, 55, 57, 57, 64, 64, 78, 78, 87, 87, 100, 100, 106, 106, 115, 115, 116, 116, 124, 124, 144, 144, 149, 149, 165, 165]}}, "density_of_states": {"bin_width_cm-1": 10, "percent_of_modes": [0, 1, 3, 8, 10, 12, 8, 6, 6, 6, 3, 14, 7, 5, 5, 3, 4]}, "mean_frequency_cm-1": 87, "mean_frequency_by_element_cm-1": {"Cs": 52, "La": 99, "Cd": 95, "Te": 93}, "debye_temperature_of_the_mean_frequency_K": 167, "widest_gap_cm-1": 0, "zero_point_energy_meV_per_atom": 16.2, "vibrational_free_energy_meV_per_atom": {"50 K": 14, "100 K": 5, "200 K": -29, "298 K": -75, "600 K": -261, "1000 K": -568}, "vibrational_entropy_J_per_K_mol_atoms": {"50 K": 11.2, "100 K": 24.2, "200 K": 40.1, "298 K": 49.8, "600 K": 67.1, "1000 K": 79.8}, "isochoric_heat_capacity_J_per_K_mol_atoms": {"50 K": 15.2, "100 K": 21.5, "200 K": 24.0, "298 K": 24.5, "600 K": 24.8, "1000 K": 24.9}, "isochoric_specific_heat_at_298_K_J_per_g_K": 0.192, "mean_on_site_force_constant_N_per_m": {"Cs": 23, "La": 92, "Cd": 74, "Te": 75}, "rms_displacement_along_one_axis_at_298_K_Å": {"Cs": 0.17, "La": 0.121, "Cd": 0.139, "Te": 0.127}, "rms_displacement_along_one_axis_at_0_K_Å": {"Cs": 0.052, "La": 0.04, "Cd": 0.047, "Te": 0.043}, "rms_displacement_by_axis_at_298_K_Å": {"Cs": {"a": 0.149, "b": 0.148, "c": 0.206}, "La": {"a": 0.102, "b": 0.148, "c": 0.108}, "Cd": {"a": 0.131, "b": 0.158, "c": 0.124}, "Te": {"a": 0.118, "b": 0.135, "c": 0.126}}}, "ground_state": {"method": "r²SCAN+rVV10", "program": "dft", "energy_above_hull_meV_per_atom": 0, "magnetic_order": "none"}, "notes_on_the_results": {"notes": ["The zone's boundary is listed only where a wave doubles the cell. The softest mode there has 51% of its kinetic energy on Te, 20% on La, 17% on Cs and 12% on Cd, and moves the atoms mostly along c.", "The spectrum has no gap wider than 6 cm⁻¹."]}, "run_times": {"this_property": ["r²SCAN+rVV10 single point, 56 runs: from 14 s (12 atoms, 64 k-points) to 54 s (24 atoms, 32 k-points) on 16 vCPUs (AMD EPYC), summing to 31 min.", "r²SCAN DFPT permittivity and Born charges with their ground state (12 atoms, 48 k-points, further k-points of its own for the field's response): 75 s on 16 vCPUs (AMD EPYC).", "phonopy, phonon spectrum and thermal properties from given force constants (12 atoms): 2 s on 4 vCPUs (AMD EPYC).", "phonopy, phonon density of states from given force constants (12 atoms): 2 s on 4 vCPUs (AMD EPYC).", "phonopy, phonon dispersion from given force constants (12 atoms): 2 s on 4 vCPUs (AMD EPYC).", "Together these used 8.6 vCPU-hours."]}}